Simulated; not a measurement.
{"material": "amorphous SiO₂/largely crystalline HfO₂ with an oxide layer of 75% Gd and 25% Ca", "family": "dipole layers between amorphous silica and largely crystalline hafnia", "design": {"dopant": "Gd", "codopant": "Ca", "share": 25}, "added_cations_1e14_per_cm2": {"Ca": 1.81, "Gd": 5.44}, "method": "Learned potentials made this structure. NEP89 quenched the two films, and PET-MAD relaxed them, and then, with every mass set to 25 u, melted the middle of the stack at 5000 K, held it at 3200 K for 4.5 ps, cooled it to 1400 K in 9 ps and then to 100 K, and relaxed it. r²SCAN in VASP at 420 eV (PAW, Γ point, dipole correction) then relaxed it for up to 12 steps, towards 0.12 eV/Å. Atoms tagged 0 stayed where the potentials put them, and those tagged 2 moved as one body. A threshold shift is the vacuum step of a blank, which is the same stack with a layer of HfO₂, less this stack's. The learned potential is poor for open 4f shells, so it melted Y in place of Gd, and only the DFT relaxation tells the two apart. There Gd is trivalent, with its 4f electrons held in the core, so their levels are left out of the gap. Our DFT code has no PAW file of Eu, Gd or Yb with 4f in the core, so VASP calculated these cells. The undoped ones are our DFT code's.", "check_against_measurements": "This method missed its check: for six elements, differences between mean shifts were 0.32 V off, where 0.25 was allowed and predicting no change gives 0.44. That supports a large change's direction, and not its size. The other quantities are unchecked. No measured shift was compared for Ca. Measured with Gd alone, in other stacks: about −0.35 V from a cap of unknown dose, though +0.11 V without the gate's silicon overlayer (Caraveo-Frescas et al., Applied Physics Letters, 2012).", "limits": "There is no silicon channel, gate metal or fixed charge, and the layer was put at the interface by hand. The potentials have no explicit long-range electrostatics. PET-MAD's energies favour large dipoles more than r²SCAN's do, so it probably exaggerates differences between layers. The slab's free faces can set its gap. The melt's height is fixed by an assumed volume for each oxide, which the added thickness mostly repeats.", "note": "This is one small glass. Its step scatters from glass to glass by 0.6 to 1.2 V, depending on the layer, so only the mean of many is a prediction. A state's shares are of its weight inside VASP's PAW spheres, and another division would give other shares.", "zero_of_the_shifts": "The blank only adds HfO₂ to HfO₂, which should shift nothing, yet its vacuum step lies 0.26 ± 0.05 V from that of the stack with no layer, for an unknown cause. So the zero of these shifts is unsure by about that much, and those from the blank were mostly more negative than the measured ones.", "threshold_shift_of_all_cells_V": {"mean": -0.67, "standard_error": 0.079, "cells": 127, "mean_from_the_stack_with_no_layer": -0.409}, "r2SCAN": {"vacuum_step_hafnia_less_silica_eV": -0.157, "slab_gap_eV": 4.1, "highest_filled_state_shares": {"O": 0.92, "Si": 0.0, "Hf": 0.05, "Ca": 0.0, "Gd": 0.02}, "lowest_empty_state_shares": {"O": 0.42, "Si": 0.2, "Hf": 0.05, "Ca": 0.02, "Gd": 0.31}, "threshold_shift_V": -1.698, "largest_force_left_eV_per_angstrom": 0.253, "dopants": {"Ca": {"effective_coordination_number": 5.27, "oxygen_bond_angstrom": 2.363, "share_of_its_oxygens_on_Si": 0.56, "share_of_its_oxygens_on_Hf": 0.33}, "Gd": {"effective_coordination_number": 5.07, "oxygen_bond_angstrom": 2.263, "share_of_its_oxygens_on_Si": 0.33, "share_of_its_oxygens_on_Hf": 0.57}}, "Si_O_Si_bridges": 44, "oxygens_on_one_Si": 8, "O_O_bonds": 0}, "structure_from_the_learned_potentials": {"cell_angstrom": [10.5, 10.5, 29.0], "elements": "O O O O O O O O O O Si O O Si O Si O Si Si Si O O Si O Si Si O O O O O O O O O Si Si Si Si O O O O Si Si Si Si O O O O O O Si O Si Si Si O Si Si O O O Si O O O O O O O Hf O O Hf O O O Hf Hf O Hf O Hf Hf Hf Hf O Hf O O Hf O O O Hf Hf Hf O O O O O O O O O O O O Hf Hf O Hf Hf O O O Hf O O Hf O O O O O Hf O O O O O O Hf O O Hf O O O O Hf O Ca Gd Gd O Gd O Gd O Ca O O O O Gd O O O Gd", "tags": "0000001010011001100101110011100000010111111100110101001010111010101111111112112222111122112121221122222111122212112212111111212121221221221122221111111111111111111", "positions_angstrom": [[5.554, 1.892, 6.211], [6.562, 4.452, 5.703], [10.26, 9.547, 7.649], [0.335, 1.472, 8.768], [4.855, 10.169, 7.576], [3.696, 0.195, 5.235], [9.61, 4.364, 11.685], [0.95, 10.071, 5.322], [1.429, 9.186, 12.844], [6.982, 8.707, 7.677], [5.445, 3.518, 6.506], [6.939, 8.456, 14.167], [4.211, 0.668, 11.478], [2.313, 3.588, 6.139], [0.058, 5.784, 7.914], [3.486, 7.285, 9.606], [10.011, 6.461, 13.373], [0.138, 5.9, 6.3], [1.889, 1.726, 8.371], [6.268, 9.674, 13.382], [4.656, 7.613, 8.481], [2.03, 7.069, 8.942], [1.719, 9.167, 14.501], [8.027, 3.756, 9.594], [2.177, 0.62, 5.695], [10.296, 10.442, 8.977], [7.04, 4.119, 12.001], [1.68, 1.158, 11.871], [8.46, 1.968, 11.493], [8.821, 9.131, 5.618], [3.919, 3.954, 6.048], [5.776, 3.847, 8.096], [0.394, 7.495, 5.95], [2.238, 0.575, 7.304], [6.264, 9.827, 5.435], [4.597, 9.645, 11.083], [7.304, 8.705, 6.063], [3.027, 1.73, 11.142], [0.824, 6.023, 9.35], [8.073, 6.545, 11.666], [8.845, 10.495, 9.797], [6.258, 5.643, 10.052], [3.428, 8.615, 10.591], [2.705, 4.808, 11.244], [7.601, 5.665, 6.146], [6.919, 4.729, 8.9], [8.524, 0.378, 11.368], [5.058, 8.992, 12.488], [7.612, 5.646, 7.768], [2.422, 5.341, 12.731], [9.173, 5.46, 5.699], [9.824, 10.382, 12.238], [2.057, 3.175, 7.687], [10.387, 9.056, 6.106], [0.807, 9.824, 10.155], [5.102, 0.3, 6.092], [6.685, 5.689, 11.642], [5.566, 8.991, 8.442], [1.548, 4.724, 10.079], [0.874, 10.236, 11.736], [8.314, 3.524, 11.187], [7.103, 7.134, 5.609], [3.702, 5.996, 10.6], [1.957, 2.213, 5.273], [9.609, 6.009, 11.899], [1.336, 4.87, 5.789], [5.744, 9.567, 9.943], [5.649, 6.243, 12.677], [3.32, 3.285, 11.464], [10.41, 6.611, 10.566], [2.916, 1.585, 9.557], [5.69, 0.268, 14.42], [4.956, 2.858, 18.38], [8.448, 7.32, 16.249], [8.439, 6.936, 19.886], [1.413, 7.21, 22.232], [6.443, 6.967, 18.054], [8.491, 1.677, 19.981], [8.413, 5.845, 23.708], [10.163, 4.545, 23.337], [4.916, 1.961, 22.235], [4.916, 5.842, 23.704], [10.157, 5.501, 19.612], [7.27, 9.683, 17.796], [1.449, 2.978, 18.282], [8.547, 8.145, 18.159], [6.661, 9.794, 23.334], [6.666, 4.549, 23.335], [0.706, 8.185, 15.252], [6.853, 0.19, 19.625], [6.662, 8.322, 21.942], [1.399, 6.942, 20.132], [1.412, 1.96, 22.236], [3.096, 6.923, 18.156], [1.412, 8.65, 23.757], [8.411, 0.592, 23.712], [4.727, 8.167, 18.367], [10.201, 0.251, 19.639], [10.161, 9.796, 23.335], [3.164, 3.071, 21.951], [10.164, 3.072, 21.949], [8.41, 8.651, 23.754], [4.917, 3.402, 23.762], [10.429, 1.503, 18.012], [3.302, 4.171, 17.888], [4.88, 6.924, 20.108], [4.913, 4.395, 19.837], [4.91, 0.592, 23.707], [10.163, 8.321, 21.945], [3.163, 8.323, 21.945], [4.834, 1.698, 20.086], [8.413, 7.21, 22.23], [3.21, 5.515, 19.637], [1.441, 1.7, 20.079], [4.912, 7.21, 22.231], [3.164, 4.545, 23.337], [6.641, 1.613, 18.184], [1.414, 5.841, 23.706], [10.237, 9.318, 18.072], [6.639, 5.559, 19.586], [10.424, 6.775, 18.024], [1.46, 3.149, 16.161], [1.406, 8.188, 18.521], [5.148, 8.771, 16.513], [8.414, 3.402, 23.762], [8.511, 9.598, 19.959], [10.16, 5.793, 21.75], [3.125, 1.587, 18.085], [8.413, 1.959, 22.237], [4.78, 2.308, 16.259], [1.413, 3.399, 23.765], [3.156, 0.544, 21.751], [10.126, 4.094, 18.077], [3.163, 5.794, 21.751], [10.159, 0.543, 21.752], [3.143, 0.338, 19.649], [4.913, 8.65, 23.758], [6.66, 0.544, 21.751], [8.365, 3.008, 18.32], [5.002, 9.7, 19.63], [1.41, 0.591, 23.709], [6.665, 5.794, 21.747], [6.666, 3.072, 21.948], [3.162, 9.797, 23.335], [7.287, 10.237, 12.196], [10.305, 6.162, 15.732], [3.836, 0.026, 16.007], [10.405, 1.439, 15.815], [4.434, 5.845, 15.18], [6.292, 7.073, 15.739], [3.007, 9.47, 17.954], [3.486, 3.949, 15.684], [8.373, 4.447, 19.866], [9.192, 8.602, 14.106], [1.733, 0.186, 15.137], [1.44, 9.632, 19.962], [8.486, 2.485, 16.359], [8.93, 0.052, 15.175], [3.796, 6.929, 13.353], [1.478, 4.422, 19.756], [6.644, 4.152, 18.023], [3.256, 8.714, 14.635], [7.157, 0.738, 16.101]]}, "structure_after_r2SCAN": {"cell_angstrom": [10.5, 10.5, 29.0], "elements": "O O O O O O O O O O Si O O Si O Si O Si Si Si O O Si O Si Si O O O O O O O O O Si Si Si Si O O O O Si Si Si Si O O O O O O Si O Si Si Si O Si Si O O O Si O O O O O O O Hf O O Hf O O O Hf Hf O Hf O Hf Hf Hf Hf O Hf O O Hf O O O Hf Hf Hf O O O O O O O O O O O O Hf Hf O Hf Hf O O O Hf O O Hf O O O O O Hf O O O O O O Hf O O Hf O O O O Hf O Ca Gd Gd O Gd O Gd O Ca O O O O Gd O O O Gd", "tags": "0000001010011001100101110011100000010111111100110101001010111010101111111112112222111122112121221122222111122212112212111111212121221221221122221111111111111111111", "positions_angstrom": [[5.554, 1.892, 6.211], [6.562, 4.452, 5.703], [10.26, 9.547, 7.649], [0.335, 1.472, 8.768], [4.855, 10.169, 7.576], [3.696, 0.195, 5.235], [9.76, 4.456, 11.585], [0.95, 10.071, 5.322], [1.473, 9.205, 12.781], [6.982, 8.707, 7.677], [5.445, 3.518, 6.506], [7.314, 8.638, 13.894], [4.175, 0.649, 11.512], [2.313, 3.588, 6.139], [0.058, 5.784, 7.914], [3.512, 7.29, 9.616], [10.204, 6.547, 13.272], [0.138, 5.9, 6.3], [1.889, 1.726, 8.371], [6.469, 9.778, 13.19], [4.656, 7.613, 8.481], [2.102, 7.044, 8.881], [1.979, 9.297, 14.393], [8.057, 3.77, 9.566], [2.177, 0.62, 5.695], [10.296, 10.442, 8.977], [7.215, 4.16, 12.007], [1.643, 1.187, 11.807], [8.754, 2.052, 11.434], [8.821, 9.131, 5.618], [3.919, 3.954, 6.048], [5.776, 3.847, 8.096], [0.394, 7.495, 5.95], [2.238, 0.575, 7.304], [6.264, 9.827, 5.435], [4.631, 9.664, 11.068], [7.304, 8.705, 6.063], [3.028, 1.724, 11.123], [0.884, 6.033, 9.314], [8.196, 6.579, 11.566], [8.841, 10.542, 9.711], [6.284, 5.631, 10.077], [3.458, 8.612, 10.614], [2.749, 4.802, 11.271], [7.601, 5.665, 6.146], [6.919, 4.729, 8.9], [8.604, 0.472, 11.269], [5.258, 8.987, 12.384], [7.612, 5.646, 7.768], [2.551, 5.266, 12.796], [9.173, 5.46, 5.699], [9.836, 10.325, 12.121], [2.057, 3.175, 7.687], [10.387, 9.056, 6.106], [0.844, 9.803, 10.097], [5.102, 0.3, 6.092], [6.819, 5.722, 11.636], [5.566, 8.991, 8.442], [1.607, 4.751, 10.084], [0.892, 10.228, 11.672], [8.468, 3.587, 11.14], [7.103, 7.134, 5.609], [3.727, 6.036, 10.662], [1.957, 2.213, 5.273], [9.735, 6.098, 11.825], [1.336, 4.87, 5.789], [5.739, 9.624, 9.901], [5.851, 6.306, 12.719], [3.355, 3.27, 11.436], [10.522, 6.714, 10.503], [2.936, 1.572, 9.539], [5.897, 0.418, 14.16], [5.345, 3.141, 17.972], [8.803, 7.484, 15.95], [8.805, 7.178, 19.52], [1.799, 7.447, 21.791], [6.834, 7.248, 17.715], [8.884, 1.92, 19.577], [8.799, 6.081, 23.267], [10.549, 4.782, 22.896], [5.302, 2.198, 21.794], [5.302, 6.078, 23.263], [10.533, 5.755, 19.225], [7.634, 9.952, 17.408], [1.814, 3.229, 17.897], [8.897, 8.397, 17.811], [7.047, 10.031, 22.893], [7.052, 4.785, 22.894], [1.13, 8.247, 15.25], [7.233, 0.448, 19.212], [7.048, 8.558, 21.501], [1.784, 7.192, 19.702], [1.798, 2.196, 21.795], [3.458, 7.169, 17.759], [1.798, 8.887, 23.316], [8.797, 0.829, 23.27], [5.086, 8.406, 17.988], [10.563, 0.5, 19.216], [10.547, 10.032, 22.894], [3.55, 3.308, 21.51], [10.549, 3.308, 21.508], [8.796, 8.888, 23.313], [5.303, 3.638, 23.32], [10.717, 1.819, 17.615], [3.642, 4.381, 17.501], [5.246, 7.168, 19.692], [5.288, 4.664, 19.402], [5.296, 0.829, 23.266], [10.549, 8.558, 21.504], [3.549, 8.559, 21.504], [5.177, 1.967, 19.646], [8.799, 7.446, 21.789], [3.571, 5.764, 19.214], [1.814, 1.948, 19.638], [5.298, 7.446, 21.789], [3.55, 4.782, 22.896], [7.042, 1.915, 17.826], [1.8, 6.077, 23.264], [10.578, 9.589, 17.669], [7.017, 5.808, 19.183], [10.738, 7.058, 17.699], [1.752, 3.45, 15.786], [1.754, 8.44, 18.08], [5.498, 8.944, 16.128], [8.8, 3.639, 23.32], [8.882, 9.843, 19.561], [10.546, 6.029, 21.308], [3.46, 1.813, 17.636], [8.799, 2.196, 21.796], [5.213, 2.552, 15.894], [1.798, 3.636, 23.324], [3.542, 0.78, 21.309], [10.497, 4.414, 17.624], [3.549, 6.031, 21.31], [10.545, 0.78, 21.311], [3.509, 0.59, 19.225], [5.299, 8.886, 23.317], [7.046, 0.78, 21.31], [8.761, 3.275, 17.93], [5.385, 9.98, 19.189], [1.796, 0.828, 23.268], [7.051, 6.03, 21.306], [7.052, 3.309, 21.507], [3.548, 10.034, 22.894], [7.262, 10.476, 11.944], [10.622, 6.108, 15.603], [4.152, 0.279, 15.704], [10.696, 1.779, 15.383], [4.583, 6.096, 15.025], [6.61, 7.18, 15.407], [3.389, 9.694, 17.589], [3.778, 4.113, 15.237], [8.759, 4.689, 19.442], [9.543, 8.717, 14.102], [1.97, 0.344, 14.912], [1.801, 9.889, 19.509], [8.809, 2.848, 15.938], [9.231, 0.306, 14.847], [3.894, 7.036, 13.21], [1.836, 4.671, 19.336], [7.029, 4.432, 17.609], [3.536, 8.94, 14.354], [7.438, 1.07, 15.738]]}, "run_times": ["melt and quench of 2 cells with the learned potential PET-MAD, 64 runs (163 atoms): 2,271 to 5,568 s each on 4 vCPUs (AMD EPYC, Intel Xeon).", "r²SCAN relaxation in VASP, 127 runs (163 atoms): 936 to 10,244 s each on 16 vCPUs (AMD EPYC, Intel Xeon).", "HSE06 single point in VASP, 4 runs (163 atoms): 1,462 to 2,427 s each on 16 vCPUs (AMD EPYC, Intel Xeon)."]}